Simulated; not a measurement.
{"film": "amorphous MgSiO₃", "guest": "W", "charge": "0", "method": "Plane-wave PAW DFT in our DFT code, at Γ, in fixed periodic cells with one added atom of the guest. Many starts were proposed by a learned potential, and r²SCAN found every structure here, with a cutoff of 330 eV, coarse grids and a held total spin. Energies are single points at those structures, with a free spin and the program's search for lower electronic states, in r²SCAN, r²SCAN+rVV10 and PBEsol at 570 eV, and in HSE06 and DD-PBE0 at 510 eV. (The cutoffs are smooth, and the program's warnings quote their upper ends, 10% higher.) Another method may prefer another site, spin or path than r²SCAN's. DD-PBE0 is PBE0 with 1/ε∞ of exact exchange, here 0.4. A full shell with a wide gap was tested for a magnetic state only in r²SCAN. There is no spin–orbit coupling, and no thermal or zero-point term. A cell's highest filled and lowest empty Kohn–Sham levels are given where they lie at the guest, shifted for its images, which can put them outside the gap.", "cells": "The film is modelled by 5 periodic cells, with no surface, which were chosen from 8 for a low energy and a wide gap. They were quenched from the melt, with springs to keep hot anions from pairing: 5 by the learned potential NEP89, under 1 GPa, at a median of about 9 K/ps. The learned potential PET-MAD-S 1.6 then annealed each briefly and kept whichever of 210 or more local disturbances lowered it, and r²SCAN+rVV10 relaxed it to zero stress. This record uses 2 of them.", "check_against_measurements": "This film and charge haven't been checked. In the method's main check, which it missed, singly charged ions' barriers in SiO₂ and As₂Se₃ were about a quarter too low. Six looser comparisons were from 56% too low to 31% too high, and four disputed or doubtful measurements were missed by factors of 2 to 9.", "known_errors": "Cells' barriers scatter by a median 21% of their mean. A missed chain leaves a barrier too high, and a missed site too low. Searched twice as hard from another seed, 11 barriers under 2.8 eV moved by a mean of 7% (37% at worst). Higher ones are usually too high: 11 moved by a mean of 12% (39% at worst), mostly downwards. The RPA, at r²SCAN's structures, differed from 113 full shells' barriers by a mean of 4%, and VASP's r²SCAN from 14 barriers by 1%. In cells four times as large, 9 barriers at charge +1 moved by a mean of 1.4%, and 3 other saddles weren't found again. Real films have rarer and deeper traps, and other defects, than a few small cells do.", "film_alone": {"atoms_in_a_cell": {"Mg": 22, "O": 66, "Si": 22}, "density_g_per_cm3": 2.81, "r²SCAN_permittivity_at_Γ_as_a_median_of_three_cells": {"static": 7.14, "optical": 2.53}, "gap_at_Γ_eV": {"r²SCAN": 4.49, "r²SCAN+rVV10": 4.39, "PBEsol": 3.8, "HSE06": 5.57, "DD-PBE0": 7.84}}, "definitions": "A cell's barrier is the highest top on the lowest chain of hops found that takes the guest from its lowest site to a site at least 10 Å away, and counts from the lowest site. The search, in r²SCAN, pulled the guest from the low sites in many directions, ran elastic bands between some of them, converged the saddles that mattered, and relaxed to both sides of each. The other methods were run only at the first site and r²SCAN's one or two highest tops, so they can miss their own highest. It's that atom's own barrier, with no field and no other defect. The charge is the whole cell's, and the barrier has no correction for its images. The film's strain energy is that of its atoms as they stand, with the guest taken away, over the untouched film. Its lasting change compares the last site with the first, each emptied and relaxed. Two of the film's atoms count as bonded up to 0.33 Å over their covalent radii's sum, unless both are Si, Ge, B or P and they share two or more N, O or C neighbours. A bond is listed as broken or made only if their distance also changes by over 0.5 Å, and a metal's contacts with metals, Si or Ge aren't listed.", "this_charge's_mean_energy_over_the_stablest_at_mid-gap_eV": {"HSE06": 2.43}, "mean_barrier_eV": {"r²SCAN": 3.98, "r²SCAN+rVV10": 3.95, "PBEsol": 3.91, "HSE06": 3.93, "DD-PBE0": 3.87}, "methods_spread_percent_of_r²SCAN's": 3, "methods_agree_on_the_cells'_order": true, "rates": {"about": "log₁₀ of the rate a second of such a move, from each method's mean barrier, with an assumed prefactor of 10¹³ a second, no field, and the film and the charge unchanged. An error of 0.2 eV is 1.5 powers of ten at 400 °C.", "100 °C": {"r²SCAN": -40.8, "r²SCAN+rVV10": -40.3, "PBEsol": -39.8, "HSE06": -40.1, "DD-PBE0": -39.3, "r²SCAN's_slowest_and_fastest_cells": [-51.9, -29.6]}, "400 °C": {"r²SCAN": -16.8, "r²SCAN+rVV10": -16.6, "PBEsol": -16.3, "HSE06": -16.4, "DD-PBE0": -16.0, "r²SCAN's_slowest_and_fastest_cells": [-23.0, -10.6]}}, "by_cell": {"cell 1": {"search": "10 paths that a learned potential proposed, 280 pulls (67 of them drawing together atoms of the film that had lost a bond) and 11 bands met 261 sites and 43 converged saddles, in 18,918 force calls, of which the last 7,630 gained little or nothing.", "barrier_eV": {"r²SCAN": 4.81, "r²SCAN+rVV10": 4.75, "PBEsol": 4.71, "HSE06": 4.81, "DD-PBE0": 4.94}, "r²SCAN": {"lowest_site": {"film's_bonds_changed": {"broken": {"Mg–O": 6, "Si–O": 2}, "made": {"Mg–O": 5}}, "neighbours_Å": "O 1.88, O 2.07, O 2.34, O 2.35, Si 2.45, Si 2.46, O 2.49", "guest's_Bader_charge_e": 1.43, "cell's_moment_μB": 2.0, "guest's_Hirshfeld_moment_μB": 1.39, "highest_filled_level": {"over_the_film's_valence_edge_eV": 2.67, "share_on_the_guest": 0.58}, "lowest_empty_level": {"over_the_film's_valence_edge_eV": 4.05, "share_on_the_guest": 0.5}, "film's_strain_energy_eV": 11.01}, "highest_top": {"distance_from_the_lowest_site_Å": 3.0, "film's_bonds_changed_since_then": {"broken": {"Mg–O": 6}, "made": {"Mg–O": 4, "Si–O": 1}}, "neighbours_Å": "O 1.89, O 2.07, O 2.15, O 2.19, Mg 2.77", "guest's_Bader_charge_e": 1.26, "cell's_moment_μB": 2.0, "guest's_Hirshfeld_moment_μB": 1.69, "highest_filled_level": {"over_the_film's_valence_edge_eV": 3.3, "share_on_the_guest": 0.41}, "film's_strain_energy_eV": 11.63, "atoms_within_3.6_Å_of_the_guest_xyz": "O 0.40 -1.79 0.43; O 0.16 0.53 -1.99; O -2.02 0.74 -0.15; O 1.31 -0.04 1.76; Mg -1.22 1.98 1.50; Si -2.81 -0.54 -0.82; Mg -0.83 -2.87 -0.44; O 2.24 1.79 -0.99; Si 1.55 1.26 -2.33; O -2.39 -1.92 -0.06; Mg 1.85 -1.91 1.65; Si 1.50 1.27 2.68; O -2.37 -0.60 -2.39; Si 3.18 1.55 0.33"}, "hops": [{"top_eV": 4.81, "neighbours_at_the_top_Å": "O 1.89, O 2.07, O 2.15, O 2.19, Mg 2.77", "next_site_eV": 1.48, "neighbours_there_Å": "O 1.80, O 1.98, O 2.11, Mg 2.98", "guest_moves_Å": 3.3, "film's_largest_move_Å": 2.6, "lesser_sites_passed": 8}, {"top_eV": 3.35, "top_is": "the highest point of a pull or a band, as no saddle converged", "neighbours_at_the_top_Å": "O 1.80, O 1.82, Mg 3.15", "next_site_eV": 1.49, "neighbours_there_Å": "O 1.75, O 1.82, O 2.40, Si 2.64, O 2.86", "guest_moves_Å": 0.8, "film's_largest_move_Å": 1.7}, {"top_eV": 3.0, "neighbours_at_the_top_Å": "O 1.79, O 2.19, O 2.30, Si 2.67, O 2.84, Mg 2.96", "next_site_eV": 0.69, "neighbours_there_Å": "O 1.98, O 2.22, O 2.37, Mg 2.86, Mg 3.06, Mg 3.58", "guest_moves_Å": 0.5, "film's_largest_move_Å": 1.8, "lesser_sites_passed": 3}, {"top_eV": 4.22, "top_is": "the highest point of a pull or a band, as no saddle converged", "neighbours_at_the_top_Å": "O 2.05, O 2.14, Mg 2.75, O 2.77, Mg 2.81", "next_site_eV": 2.46, "neighbours_there_Å": "O 2.07, O 2.18, O 2.32, Si 2.36, O 2.38, Mg 2.85", "guest_moves_Å": 3.7, "film's_largest_move_Å": 2.2, "lesser_sites_passed": 1}, {"top_eV": 4.2, "neighbours_at_the_top_Å": "O 2.07, O 2.09, O 2.15, O 2.24, Si 2.73, O 2.81, Mg 2.86", "next_site_eV": 2.47, "neighbours_there_Å": "O 2.10, O 2.13, O 2.15, O 2.16, Mg 2.92", "guest_moves_Å": 2.0, "film's_largest_move_Å": 1.4, "lesser_sites_passed": 1}, {"top_eV": 4.61, "neighbours_at_the_top_Å": "O 1.92, O 2.00, Mg 2.73, O 2.77, O 2.83, Mg 2.90", "next_site_eV": 3.61, "neighbours_there_Å": "O 2.09, O 2.17, O 2.25, O 2.25, O 2.59, Mg 2.72", "guest_moves_Å": 3.4, "film's_largest_move_Å": 1.5, "lesser_sites_passed": 4}], "film's_bonds_changed_at_the_end": {"broken": {"Mg–O": 15}, "made": {"Mg–O": 10, "Si–O": 2}}, "lasting_change_in_the_film_eV": 1.03}}, "cell 2": {"search": "5 paths that a learned potential proposed, 459 pulls (126 of them drawing together atoms of the film that had lost a bond) and 9 bands met 269 sites and 41 converged saddles, in 22,705 force calls, of which the last 7,777 gained little or nothing.", "barrier_eV": {"r²SCAN": 3.15, "r²SCAN+rVV10": 3.14, "PBEsol": 3.11, "HSE06": 3.04, "DD-PBE0": 2.79}, "r²SCAN": {"lowest_site": {"film's_bonds_changed": {"broken": {"Mg–O": 10, "Si–O": 2}, "made": {"Mg–O": 10}}, "neighbours_Å": "O 1.70, O 2.08, Si 2.50, Si 2.50, O 2.65", "guest's_Bader_charge_e": 1.19, "cell's_moment_μB": 0, "highest_filled_level": {"over_the_film's_valence_edge_eV": 1.78, "share_on_the_guest": 0.59}, "lowest_empty_level": {"over_the_film's_valence_edge_eV": 3.97, "share_on_the_guest": 0.6}, "film's_strain_energy_eV": 11.16, "atoms_within_3.6_Å_of_the_guest_xyz": "O -0.98 -0.82 1.12; O 1.59 -1.18 -0.66; Si -2.08 0.36 -1.33; Si -0.66 2.38 0.41; O 0.86 1.08 -2.27; Mg 0.71 -0.95 -2.48; O 2.68 0.96 1.01; O 0.79 2.89 1.17; O -2.83 -1.20 -1.16; O -1.15 -3.15 -0.23; Si -1.78 -2.47 -1.52; O -1.82 0.47 -2.95; Si 2.94 -1.91 -0.10; Si 2.03 2.11 1.98"}, "highest_top": {"distance_from_the_lowest_site_Å": 7.2, "film's_bonds_changed_since_then": {"broken": {"Mg–O": 9, "Si–O": 1}, "made": {"Mg–O": 8, "Si–O": 2}}, "neighbours_Å": "O 1.93, O 2.04, O 2.34, Si 2.35, O 2.39", "guest's_Bader_charge_e": 0.87, "cell's_moment_μB": 0.0, "guest's_Hirshfeld_moment_μB": 0.04, "highest_filled_level": {"over_the_film's_valence_edge_eV": 2.64, "share_on_the_guest": 0.5}, "lowest_empty_level": {"over_the_film's_valence_edge_eV": 3.92, "share_on_the_guest": 0.51}, "film's_strain_energy_eV": 8.6, "atoms_within_3.6_Å_of_the_guest_xyz": "O 0.05 1.90 0.33; O 1.20 -1.04 1.27; O -1.21 0.05 2.00; Si -1.89 -0.59 -1.26; O 1.09 -1.78 -1.16; Si -1.20 1.60 1.38; Si 1.53 -2.34 0.35; Mg -1.55 -1.94 1.54; Mg 2.02 2.20 0.75; O 3.01 0.86 -0.32; O 0.29 -3.31 0.58; O -1.65 -1.98 -2.20; O -3.28 -0.95 -0.35; Mg 2.80 -0.28 2.07; O -2.49 0.46 -2.43; O 1.97 1.42 2.64"}, "hops": [{"top_eV": 1.78, "neighbours_at_the_top_Å": "O 1.74, O 2.07, O 2.12, O 2.62, Mg 2.68", "next_site_eV": -0.04, "neighbours_there_Å": "O 1.70, O 2.08, Si 2.39, Si 2.60, Mg 3.52", "guest_moves_Å": 1.3, "film's_largest_move_Å": 1.8, "lesser_sites_passed": 10}, {"top_eV": 2.01, "neighbours_at_the_top_Å": "O 1.92, Mg 2.77, O 2.79, O 2.86", "next_site_eV": 0.48, "neighbours_there_Å": "O 1.75, O 1.95, Si 2.34, Si 2.43, O 2.53", "guest_moves_Å": 5.6, "film's_largest_move_Å": 2.0, "lesser_sites_passed": 9}, {"top_eV": 2.48, "top_is": "the highest point of a pull or a band, as no saddle converged", "neighbours_at_the_top_Å": "O 1.78, O 2.15, O 2.33, O 2.35, O 2.44, Si 2.52, Si 2.62", "next_site_eV": 0.5, "neighbours_there_Å": "O 1.69, O 2.15, O 2.21, Si 2.46, Si 2.49, Mg 2.81", "guest_moves_Å": 2.0, "film's_largest_move_Å": 1.2, "lesser_sites_passed": 1}, {"top_eV": 3.15, "top_is": "the highest point of a pull or a band, as no saddle converged", "neighbours_at_the_top_Å": "O 1.93, O 2.04, O 2.34, Si 2.35, O 2.39", "next_site_eV": 1.36, "neighbours_there_Å": "O 1.93, O 2.15, O 2.21, O 2.25, Si 2.29, O 2.88", "guest_moves_Å": 1.4, "film's_largest_move_Å": 2.0, "lesser_sites_passed": 1}, {"top_eV": 2.82, "neighbours_at_the_top_Å": "O 1.93, O 1.99, O 2.12, O 2.15, Si 2.48, Mg 3.20", "next_site_eV": 1.17, "neighbours_there_Å": "O 1.74, O 2.02, O 2.21, Si 2.43, Mg 2.77", "guest_moves_Å": 2.1, "film's_largest_move_Å": 1.9, "lesser_sites_passed": 2}, {"top_eV": 2.01, "neighbours_at_the_top_Å": "O 1.94, O 2.25, Mg 2.79", "next_site_eV": 1.49, "neighbours_there_Å": "O 1.96, O 2.16, Mg 2.91", "guest_moves_Å": 3.6, "film's_largest_move_Å": 2.2, "lesser_sites_passed": 10}], "film's_bonds_changed_at_the_end": {"broken": {"Mg–O": 10}, "made": {"Mg–O": 9, "Si–O": 2}}, "lasting_change_in_the_film_eV": 0.31}}}, "doubts": ["Some of these results are doubtful; see the notes after them."], "notes_on_the_results": {"doubts": ["At the highest top in cell 1, in r²SCAN, r²SCAN+rVV10 and PBEsol, an electron lies in the film, away from the guest.", "In cell 1 the guest leaves the film damaged, so a lower way probably exists, which may be a collective one.", "In the single step over the highest top in cell 1, one of the film's atoms moves 1.9 Å, and the guest only 0.3 Å. That may be what frees the guest, or a lower chain may avoid it.", "The highest top in cell 2 is the highest point of a pull or a band, as no saddle converged, so it's rough.", "In cell 2 the single points put the barrier far from the search's own, so an electronic state probably differs."]}, "run_times": ["further relaxations at one charge, in r²SCAN at the searches' cutoff, in our DFT code, 2 runs (111 atoms): 139 to 149 s each on one H100.", "a stretch of the search for hops, in r²SCAN at the searches' cutoff, in our DFT code, 4 runs (111 atoms): 363 to 2,635 s each on one H100.", "searches for saddles and their ends with a learned potential, and not DFT, 4 runs (111 atoms): 706 to 824 s each on one shared H100.", "saddles from proposed paths, in r²SCAN at the searches' cutoff, in our DFT code, 2 runs (111 atoms): 252 to 730 s each on one H100.", "single points in r²SCAN, with the search for lower states, in our DFT code, 8 runs (110 to 111 atoms): 109 to 2,424 s each on 8 vCPUs (AMD EPYC 9755).", "single points in r²SCAN, then r²SCAN+rVV10, then PBEsol, with the search for lower states, in our DFT code, 5 runs (111 atoms): 203 to 703 s each on 8 vCPUs (AMD EPYC 9755).", "single points in HSE06, then DD-PBE0, with the search for lower states, in our DFT code, 5 runs (111 atoms): 30 to 86 s each on one H100.", "relaxations of the film with the guest taken out, in r²SCAN at the searches' cutoff, in our DFT code, 2 runs (110 atoms): 316 to 355 s each on 4 vCPUs (AMD EPYC 9755)."]}